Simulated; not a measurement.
{"formula": "MnInTeO6", "space_group": "Pc", "property": "infrared spectrum", "method": {"name": "r²SCAN+U (U = 1.7 eV on Mn), from the harmonic vibrations at Γ and the Born charges, with those charges from Berry phases, and with the electronic permittivity in HSE06", "program": "dft", "known_error": "In our tests of r²SCAN on 200 measured infrared and Raman lines of 41 crystals, half of the frequencies were within 1.6% and nine in ten within 7%, soft ones worst, but no intensity was compared with a measurement; none of those tests was on a magnet."}, "notes": ["In our tests HSE06's electronic permittivity was 5% below the measured one in MnO, and 7 to 25% below PBEsol+U's in four oxides.", "By symmetry, the optical modes are 25A′ + 26A″, seen in both Raman and infrared spectra.", "Only a few kinds of bond are examined in naming a mode's motion, so it may also stretch others.", "The lines are at their harmonic, transverse frequencies. Stability away from Γ wasn't calculated. Intensities are areas, averaged over directions and for a mole of the formula as it's written. A relative one has the largest as 100. Brackets give the direction of the field that is absorbed. Only the main shares of the kinetic energy are given.", "The values leave out spin–orbit coupling.", "The remaining notes are on the crystal's structure and ground state.", "In our tests on oxides, the gap in r²SCAN with a U missed measured ones by 0.5 eV on average, and was about as often too wide as too narrow.", "r²SCAN+U can choose the wrong magnetic order, or give one to a crystal that really has none.", "With a U, an order of the d orbitals can distort a crystal far more than it really does."], "caution": "The crystal's structure or ground state is in some doubt; see the notes after the results.", "structure": {"cell": {"a": 4.721, "b": 4.724, "c": 10.329, "beta": 115.04}, "sites": [["Mn", "2a", 0, 0.2396, 0], ["In", "2a", 0.3366, 0.2671, 0.3326], ["Te", "2a", 0.6701, 0.2392, 0.666], ["O", "2a", 0.016, 0.4121, 0.8322], ["O", "2a", 0.3342, 0.0458, 0.5136], ["O", "2a", 0.3824, 0.4753, 0.1626], ["O", "2a", 0.6484, 0.0468, 0.8238], ["O", "2a", 0.7286, 0.4389, 0.5169], ["O", "2a", 0.9615, 0.0546, 0.1574]], "relaxed_in": "r²SCAN+U (U = 1.7 eV on Mn)", "starting_structure": "a calculated one from the Alexandria database"}, "values": {"infrared_active_lines": 51, "strongest_line_cm-1": 429, "its_intensity_km_per_mol": 1428, "total_intensity_km_per_mol": 7525, "highest_polar_longitudinal_frequency_cm-1": 781, "lines": [{"frequency_cm-1": 96, "symmetry": "A′ (⊥ b)", "relative_intensity": 0, "raman_active": true, "kinetic_energy": "In 50%, O 25%, Te 24%"}, {"frequency_cm-1": 96, "symmetry": "A″ (∥ b)", "relative_intensity": 0, "raman_active": true, "kinetic_energy": "In 67%, Te 24%"}, {"frequency_cm-1": 102, "symmetry": "A′ (⊥ b)", "relative_intensity": 0, "raman_active": true, "kinetic_energy": "O 79%, In 19%"}, {"frequency_cm-1": 131, "symmetry": "A″ (∥ b)", "relative_intensity": 2, "raman_active": true, "kinetic_energy": "Te 31%, O 28%, Mn 24%"}, {"frequency_cm-1": 137, "symmetry": "A′ (⊥ b)", "relative_intensity": 0, "raman_active": true, "kinetic_energy": "Te 33%, Mn 30%, O 25%"}, {"frequency_cm-1": 149, "symmetry": "A″ (∥ b)", "relative_intensity": 0, "raman_active": true, "kinetic_energy": "In 52%, Mn 20%, Te 19%"}, {"frequency_cm-1": 162, "symmetry": "A″ (∥ b)", "relative_intensity": 2, "raman_active": true, "kinetic_energy": "O 87%"}, {"frequency_cm-1": 176, "symmetry": "A′ (⊥ b)", "relative_intensity": 7, "raman_active": true, "kinetic_energy": "In 54%, O 25%"}, {"frequency_cm-1": 177, "symmetry": "A″ (∥ b)", "relative_intensity": 5, "raman_active": true, "kinetic_energy": "In 54%, O 26%"}, {"frequency_cm-1": 219, "symmetry": "A″ (∥ b)", "relative_intensity": 0, "raman_active": true, "kinetic_energy": "Te 46%, In 26%, O 23%"}, {"frequency_cm-1": 238, "symmetry": "A′ (⊥ b)", "relative_intensity": 3, "raman_active": true, "kinetic_energy": "Mn 58%, O 23%, In 17%"}, {"frequency_cm-1": 240, "symmetry": "A″ (∥ b)", "relative_intensity": 4, "raman_active": true, "kinetic_energy": "O 91%"}, {"frequency_cm-1": 247, "symmetry": "A″ (∥ b)", "relative_intensity": 0, "raman_active": true, "kinetic_energy": "Mn 44%, O 35%"}, {"frequency_cm-1": 254, "symmetry": "A′ (⊥ b)", "relative_intensity": 1, "raman_active": true, "kinetic_energy": "In 55%, O 17%, Te 17%"}, {"frequency_cm-1": 260, "symmetry": "A′ (⊥ b)", "relative_intensity": 9, "raman_active": true, "kinetic_energy": "O 53%, Mn 28%"}, {"frequency_cm-1": 265, "symmetry": "A″ (∥ b)", "relative_intensity": 5, "raman_active": true, "kinetic_energy": "O 67%, Mn 16%"}, {"frequency_cm-1": 275, "symmetry": "A′ (⊥ b)", "relative_intensity": 6, "raman_active": true, "kinetic_energy": "O 79%, Mn 19%"}, {"frequency_cm-1": 283, "symmetry": "A″ (∥ b)", "relative_intensity": 2, "raman_active": true, "kinetic_energy": "O 48%, Mn 45%"}, {"frequency_cm-1": 286, "symmetry": "A′ (⊥ b)", "relative_intensity": 9, "raman_active": true, "kinetic_energy": "O 64%, Te 24%"}, {"frequency_cm-1": 291, "symmetry": "A″ (∥ b)", "relative_intensity": 15, "raman_active": true, "kinetic_energy": "O 56%, Te 27%"}, {"frequency_cm-1": 296, "symmetry": "A″ (∥ b)", "relative_intensity": 2, "raman_active": true, "kinetic_energy": "Mn 53%, O 37%"}, {"frequency_cm-1": 298, "symmetry": "A′ (⊥ b)", "relative_intensity": 8, "raman_active": true, "kinetic_energy": "O 72%, Te 18%"}, {"frequency_cm-1": 319, "symmetry": "A′ (⊥ b)", "relative_intensity": 31, "raman_active": true, "kinetic_energy": "O 46%, Mn 34%, Te 18%"}, {"frequency_cm-1": 326, "symmetry": "A″ (∥ b)", "relative_intensity": 22, "raman_active": true, "kinetic_energy": "O 40%, Te 36%, Mn 17%"}, {"frequency_cm-1": 336, "symmetry": "A′ (⊥ b)", "relative_intensity": 11, "raman_active": true, "kinetic_energy": "Mn 44%, Te 31%, O 20%"}, {"frequency_cm-1": 380, "symmetry": "A′ (⊥ b)", "relative_intensity": 0, "raman_active": true, "kinetic_energy": "O 99%"}, {"frequency_cm-1": 389, "symmetry": "A″ (∥ b)", "relative_intensity": 0, "raman_active": true, "kinetic_energy": "O 100%"}, {"frequency_cm-1": 420, "symmetry": "A′ (⊥ b)", "relative_intensity": 51, "raman_active": true, "kinetic_energy": "O 86%"}, {"frequency_cm-1": 428, "symmetry": "A″ (∥ b)", "relative_intensity": 2, "raman_active": true, "kinetic_energy": "O 95%"}, {"frequency_cm-1": 429, "symmetry": "A′ (⊥ b)", "relative_intensity": 100, "raman_active": true, "kinetic_energy": "O 81%, Te 16%"}, {"frequency_cm-1": 461, "symmetry": "A″ (∥ b)", "relative_intensity": 2, "raman_active": true, "kinetic_energy": "O 95%", "motion": "stretches Mn–O"}, {"frequency_cm-1": 463, "symmetry": "A′ (⊥ b)", "relative_intensity": 0, "raman_active": true, "kinetic_energy": "O 95%", "motion": "stretches Mn–O"}, {"frequency_cm-1": 490, "symmetry": "A″ (∥ b)", "relative_intensity": 9, "raman_active": true, "kinetic_energy": "O 95%", "motion": "stretches Mn–O"}, {"frequency_cm-1": 499, "symmetry": "A′ (⊥ b)", "relative_intensity": 32, "raman_active": true, "kinetic_energy": "O 90%", "motion": "stretches Mn–O"}, {"frequency_cm-1": 521, "symmetry": "A″ (∥ b)", "relative_intensity": 1, "raman_active": true, "kinetic_energy": "O 93%"}, {"frequency_cm-1": 531, "symmetry": "A′ (⊥ b)", "relative_intensity": 4, "raman_active": true, "kinetic_energy": "O 98%"}, {"frequency_cm-1": 547, "symmetry": "A′ (⊥ b)", "relative_intensity": 4, "raman_active": true, "kinetic_energy": "O 98%"}, {"frequency_cm-1": 562, "symmetry": "A″ (∥ b)", "relative_intensity": 8, "raman_active": true, "kinetic_energy": "O 91%"}, {"frequency_cm-1": 577, "symmetry": "A′ (⊥ b)", "relative_intensity": 0, "raman_active": true, "kinetic_energy": "O 98%", "motion": "stretches Te–O and Mn–O"}, {"frequency_cm-1": 578, "symmetry": "A″ (∥ b)", "relative_intensity": 2, "raman_active": true, "kinetic_energy": "O 99%", "motion": "stretches Te–O and Mn–O"}, {"frequency_cm-1": 596, "symmetry": "A′ (⊥ b)", "relative_intensity": 17, "raman_active": true, "kinetic_energy": "O 96%", "motion": "stretches Te–O"}, {"frequency_cm-1": 597, "symmetry": "A″ (∥ b)", "relative_intensity": 14, "raman_active": true, "kinetic_energy": "O 95%", "motion": "stretches Te–O"}, {"frequency_cm-1": 600, "symmetry": "A″ (∥ b)", "relative_intensity": 17, "raman_active": true, "kinetic_energy": "O 90%", "motion": "stretches Te–O"}, {"frequency_cm-1": 619, "symmetry": "A′ (⊥ b)", "relative_intensity": 66, "raman_active": true, "kinetic_energy": "O 93%", "motion": "stretches Te–O"}, {"frequency_cm-1": 634, "symmetry": "A′ (⊥ b)", "relative_intensity": 0, "raman_active": true, "kinetic_energy": "O 95%", "motion": "stretches Te–O"}, {"frequency_cm-1": 638, "symmetry": "A″ (∥ b)", "relative_intensity": 13, "raman_active": true, "kinetic_energy": "O 88%", "motion": "stretches Mn–O"}, {"frequency_cm-1": 655, "symmetry": "A″ (∥ b)", "relative_intensity": 26, "raman_active": true, "kinetic_energy": "O 91%", "motion": "stretches Te–O"}, {"frequency_cm-1": 714, "symmetry": "A′ (⊥ b)", "relative_intensity": 4, "raman_active": true, "kinetic_energy": "O 97%", "motion": "stretches Te–O"}, {"frequency_cm-1": 720, "symmetry": "A″ (∥ b)", "relative_intensity": 4, "raman_active": true, "kinetic_energy": "O 92%", "motion": "stretches Te–O"}, {"frequency_cm-1": 757, "symmetry": "A′ (⊥ b)", "relative_intensity": 4, "raman_active": true, "kinetic_energy": "O 99%", "motion": "stretches Te–O"}, {"frequency_cm-1": 770, "symmetry": "A″ (∥ b)", "relative_intensity": 0, "raman_active": true, "kinetic_energy": "O 98%", "motion": "stretches Te–O"}]}, "ground_state": {"method": "r²SCAN+U", "program": "dft", "energy_above_hull_meV_per_atom": 36, "magnetic_order": "antiferromagnetic", "kind_of_order_is_decided_in_this_method": false}, "notes_on_the_results": {"notes": ["The Born charges, as means over directions and each element's atoms, are 3.64 for Mn, 3.52 for In, 5.66 for Te and −2.14 for O. A line's dipole needn't follow from the mean Born charges, since their principal values run from 2.62 to 4.50 for Mn, from 4.48 to 6.55 for Te and from −3.50 to −1.09 for O.", "The remaining notes are on the crystal's structure and ground state.", "The crystal's relaxation began in space group P4_2nm with 18 atoms in the primitive cell, and didn't keep that symmetry.", "The magnetic order is undecided, since the lowest states are too close to rank with confidence.", "The gap depends on the order: in r²SCAN+U and on the same k-points, another state, with a net moment of 4.0 μB per formula unit, has a gap that is 0.05 eV narrower."]}, "run_times": {"this_property": ["r²SCAN+U finite-difference Γ-point phonons with their ground state (18 atoms, 120 k-points, spin-polarised): 46 min on 16 vCPUs (Intel Xeon).", "r²SCAN+U single point with Berry-phase polarisation, 55 runs (18 atoms, 256 k-points, spin-polarised): 25 to 87 s each on 16 vCPUs, summing to 51 min.", "HSE06 single point (18 atoms, 40 k-points, spin-polarised): 5.8 min on 16 vCPUs (Intel Xeon).", "HSE06 DFPT permittivity and Born charges with their ground state (18 atoms, 40 k-points, further k-points of its own for the field's response, spin-polarised): 8.1 min on 32 vCPUs (AMD EPYC).", "Together these used 32 vCPU-hours."]}}